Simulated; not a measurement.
{"series": "Selective deposition: each precursor on β-Si₃N₄(0001) with 6.0 OH and 6.0 NH per nm²", "what_changes": "the precursor", "about": "These values are gathered from the members' own records, and the series may have further members that aren't given here. A pair of members is compared in the methods that have both. The methods disagree on it if two put it in opposite orders, each by more than any stated margin, and it's otherwise too close to tell if one is within that margin. Signs are counted likewise. A percentage is null where the mean size is within the margin. Agreement between methods doesn't show that they're right.", "quantities": [{"quantity": "the whole molecule's adsorption energy, in eV", "methods_and_checks": ["Plane-wave PAW DFT on slabs in the DFT code. Learned potentials proposed the structures, r²SCAN+rVV10 converged them, and any other method is a single point on those. Energies have no zero-point terms. The fastest of the searched reactions is taken for each member, by transition-state theory at 250 °C and 10 Pa, so its sort can change along the series. No rate can exceed the gas's collisions with a site. A star marks what is bound to the surface, and an amorphous face is one small patch, whose sites may not be typical. A product can fall back until its by-product leaves, or until a further step uses it up, which is assumed to take a second. An H atom that splits off an arriving molecule on a metal is assumed not to return. This method's transition states missed our check against measurements: r²SCAN+rVV10 put 18 of 19, mostly of small molecules on silicon and metals, lower against the gas than experiments do, and was off by 0.38 eV on average (76% of their mean size, or 3.7 decades in a rate at 250 °C), and rev-vdW-DF2 by 0.30 eV (59%). A second check judged r²SCAN+rVV10's mean errors by pass marks that we fixed beforehand. Its measurements are mostly of small molecules, and its desorptions mostly of weakly bound ones, near 200 K. The 55 free-energy barriers to desorption from metals were 22% off, mostly too high, which passes, but is no better than guessing one value for all (rev-vdW-DF2 was 30% off, mostly too low, and misses). Without Au and Ag r²SCAN+rVV10's error is 32%, which would miss. The 31 on bare oxides and graphite were 18% off, which passes (rev-vdW-DF2 was 29% off, and misses). The 20 prefactors of desorption were 1.5 decades off, mostly too high, which only just passes, but is no better than guessing one value for all. The 16 free-energy barriers to a first reaction on metals were 26% off, mostly too low, which misses (rev-vdW-DF2 was 26% off, mostly too low, and misses). The 14 free-energy barriers to a layer's decomposition on metals were 51% off, mostly too high, which misses, and is no better than guessing one value for all (rev-vdW-DF2 was 50% off, and misses). The worst was four times too high, in a perfect layer that left its fragments no free site, and 3 more layers gave no value. The 10 chances that a precursor reacts at a collision were 4.2 decades off, too high in 8, which misses, and is no better than guessing one value for all (rev-vdW-DF2 was 4.0 decades off, too high in 8, and misses). About half of those references are our estimates from the dose that saturates a face, whereas the calculation is for its best site. The 12 chances that H₂ or CH₄ reacts at a collision with a metal were 1.6 decades off, too high in 12, which passes (rev-vdW-DF2 was 1.0 decades off, too high in 10, and passes). The 43 full layers' densities were 27% off, which misses. On metals the outcome was right for 42 of 43 molecules that react on heating, and 18 of 27 that leave whole, which misses. Another 5 of its slowest cases hadn't ended. No rate was checked for a precursor of Mo, Ru or Hf, on a native oxide, or for any precursor on a layer. These are calculated steps on ideal slabs, and no forecast of whether or where a film grows, even where the methods agree. A rule that we built on such steps called 22 of 50 published cases of selective deposition rightly (44%), where always saying “no selectivity” gets 25."], "members": [{"member": "Hf(MeCp)₂Me(OMe) [methoxo(methyl)bis(methylcyclopentadienyl)hafnium]", "r²SCAN+rVV10": -1.11, "rev-vdW-DF2": -0.97, "optB88-vdW": -1.27, "HSE06-D3(BJ)": -1.18, "ωB97M-V": -1.19}, {"member": "Hf(MeCp)₂Me₂ [dimethylbis(methylcyclopentadienyl)hafnium]", "r²SCAN+rVV10": -0.8, "rev-vdW-DF2": -0.65, "optB88-vdW": -0.92, "ωB97M-V": -0.9}, {"member": "Hf(NEtMe)₄ [tetrakis(ethylmethylamido)hafnium]", "r²SCAN+rVV10": -1.12, "rev-vdW-DF2": -1.01, "optB88-vdW": -1.36, "HSE06-D3(BJ)": -1.2, "ωB97M-V": -1.12}, {"member": "Hf(NMe₂)₄ [tetrakis(dimethylamido)hafnium]", "r²SCAN+rVV10": -1.04, "rev-vdW-DF2": -0.86, "optB88-vdW": -1.18, "HSE06-D3(BJ)": -1.03, "ωB97M-V": -1.05}, {"member": "Hf(NO₃)₄ [tetrakis(nitrato)hafnium]", "note": "One of the face's protons moved to, or well towards, another atom under the bound molecule. The binding includes that, and no barrier to it was searched for.", "r²SCAN+rVV10": -1.85, "rev-vdW-DF2": -1.48, "optB88-vdW": -1.87, "HSE06-D3(BJ)": -1.69, "ωB97M-V": -1.96}, {"member": "Hf(OiPr)₄ [tetraisopropoxohafnium]", "r²SCAN+rVV10": -1.71, "rev-vdW-DF2": -1.41, "optB88-vdW": -1.86, "HSE06-D3(BJ)": -1.66, "ωB97M-V": -1.81}, {"member": "Hf(OtBu)₄ [tetrakis(tert-butoxo)hafnium]", "r²SCAN+rVV10": -1.08, "rev-vdW-DF2": -0.84, "optB88-vdW": -1.35, "HSE06-D3(BJ)": -1.08, "ωB97M-V": -1.19}, {"member": "HfCl₄ [hafnium tetrachloride]", "note": "One of the face's protons moved to, or well towards, another atom under the bound molecule. The binding includes that, and no barrier to it was searched for.", "r²SCAN+rVV10": -1.51, "rev-vdW-DF2": -1.25, "optB88-vdW": -1.51, "HSE06-D3(BJ)": -1.66, "ωB97M-V": -1.65}, {"member": "HfCp(NMe₂)₃ [(cyclopentadienyl)tris(dimethylamido)hafnium]", "r²SCAN+rVV10": -0.96, "rev-vdW-DF2": -0.86, "optB88-vdW": -1.13, "HSE06-D3(BJ)": -1.04, "ωB97M-V": -0.98}, {"member": "HfCp(OMe)₃ [(cyclopentadienyl)trimethoxohafnium]", "r²SCAN+rVV10": -1.26, "optB88-vdW": -1.33, "HSE06-D3(BJ)": -1.21, "ωB97M-V": -1.29}, {"member": "HfCpCl₃ [trichloro(cyclopentadienyl)hafnium]", "note": "One of the face's protons moved to, or well towards, another atom under the bound molecule. The binding includes that, and no barrier to it was searched for.", "r²SCAN+rVV10": -1.19, "rev-vdW-DF2": -0.98, "optB88-vdW": -1.25, "HSE06-D3(BJ)": -1.31, "ωB97M-V": -1.33}, {"member": "HfCp₂Cl₂ [dichlorobis(cyclopentadienyl)hafnium]", "r²SCAN+rVV10": -0.78, "rev-vdW-DF2": -0.65, "optB88-vdW": -0.89, "HSE06-D3(BJ)": -0.89, "ωB97M-V": -0.9}, {"member": "HfCp₂Me₂ [bis(cyclopentadienyl)dimethylhafnium]", "r²SCAN+rVV10": -0.7, "rev-vdW-DF2": -0.58, "optB88-vdW": -0.8, "HSE06-D3(BJ)": -0.78, "ωB97M-V": -0.78}, {"member": "Mo(CO)₆ [hexacarbonylmolybdenum]", "r²SCAN+rVV10": -0.65, "rev-vdW-DF2": -0.49, "optB88-vdW": -0.69, "HSE06-D3(BJ)": -0.66, "ωB97M-V": -0.69}, {"member": "Mo(C₆H₆)₂ [bis(benzene)molybdenum]", "r²SCAN+rVV10": -0.71, "rev-vdW-DF2": -0.6, "optB88-vdW": -0.8, "HSE06-D3(BJ)": -0.76, "ωB97M-V": -0.8}, {"member": "Mo(MeCp)(CO)₂(NO) [dicarbonyl(methylcyclopentadienyl)(nitrosyl)molybdenum]", "note": "D3's coefficients for Mo switch near these structures, by a step of about 0.09 eV for each such atom, so HSE06-D3(BJ)'s values are less sure.", "r²SCAN+rVV10": -0.82, "rev-vdW-DF2": -0.65, "optB88-vdW": -0.9, "HSE06-D3(BJ)": -0.82, "ωB97M-V": -0.89}, {"member": "Mo(NtBu)₂(NMe₂)₂ [bis(tert-butylimido)bis(dimethylamido)molybdenum]", "r²SCAN+rVV10": -1.11, "rev-vdW-DF2": -0.98, "optB88-vdW": -1.31, "HSE06-D3(BJ)": -1.18, "ωB97M-V": -1.11}, {"member": "Mo(PhEt)₂ [bis(ethylbenzene)molybdenum]", "r²SCAN+rVV10": -0.93, "rev-vdW-DF2": -0.8, "optB88-vdW": -1.1, "HSE06-D3(BJ)": -0.99, "ωB97M-V": -1.03}, {"member": "Mo(cht)(CO)₃ [tricarbonyl(cycloheptatriene)molybdenum]", "note": "D3's coefficients for Mo switch near these structures, by a step of about 0.11 eV for each such atom, so HSE06-D3(BJ)'s values are less sure. The loss of its triene wasn't among the sorts that were searched, and might be faster than any that is given.", "r²SCAN+rVV10": -0.83, "rev-vdW-DF2": -0.66, "optB88-vdW": -0.91, "HSE06-D3(BJ)": -0.83, "ωB97M-V": -0.87}, {"member": "MoCl₅ [molybdenum pentachloride]", "note": "2 of the face's protons moved to, or well towards, another atom under the bound molecule. The binding includes that, and no barrier to it was searched for.", "r²SCAN+rVV10": -1.74, "rev-vdW-DF2": -1.49, "optB88-vdW": -1.75, "HSE06-D3(BJ)": -1.89}, {"member": "MoCp₂H₂ [bis(cyclopentadienyl)dihydridomolybdenum]", "r²SCAN+rVV10": -0.86, "rev-vdW-DF2": -0.74, "optB88-vdW": -0.96, "HSE06-D3(BJ)": -0.93, "ωB97M-V": -0.96}, {"member": "MoO₂(acac)₂ [bis(acetylacetonato)dioxomolybdenum]", "note": "D3's coefficients for Mo switch near these structures, by a step of about 0.10 eV for each such atom, so HSE06-D3(BJ)'s values are less sure.", "r²SCAN+rVV10": -1.39, "rev-vdW-DF2": -1.21, "optB88-vdW": -1.55, "HSE06-D3(BJ)": -1.47, "ωB97M-V": -1.38}, {"member": "MoO₂Br₂ [dibromodioxomolybdenum]", "r²SCAN+rVV10": -0.83, "rev-vdW-DF2": -0.64, "optB88-vdW": -0.83, "HSE06-D3(BJ)": -0.91, "ωB97M-V": -0.78}, {"member": "Ru(C₆H₆)(chd) [(benzene)(1,3-cyclohexadiene)ruthenium]", "r²SCAN+rVV10": -0.77, "rev-vdW-DF2": -0.62, "optB88-vdW": -0.86, "HSE06-D3(BJ)": -0.79, "ωB97M-V": -0.87}, {"member": "Ru(EtCp)(dmpd) [(2,4-dimethylpentadienyl)(ethylcyclopentadienyl)ruthenium]", "r²SCAN+rVV10": -1.01, "rev-vdW-DF2": -0.87, "optB88-vdW": -1.14, "HSE06-D3(BJ)": -1.06, "ωB97M-V": -1.1}, {"member": "Ru(EtCp)₂ [bis(ethylcyclopentadienyl)ruthenium]", "r²SCAN+rVV10": -0.9, "rev-vdW-DF2": -0.77, "optB88-vdW": -1.06, "HSE06-D3(BJ)": -0.95, "ωB97M-V": -0.98}, {"member": "Ru(acac)₂(CO)₂ [bis(acetylacetonato)dicarbonylruthenium]", "note": "D3's coefficients for Ru switch near these structures, by a step of about 0.12 eV for each such atom, so HSE06-D3(BJ)'s values are less sure.", "r²SCAN+rVV10": -0.91, "rev-vdW-DF2": -0.74, "optB88-vdW": -1.08, "HSE06-D3(BJ)": -0.94, "ωB97M-V": -0.97}, {"member": "Ru(acac)₃ [tris(acetylacetonato)ruthenium]", "note": "The lowest pose, at -1.12 eV in r²SCAN+rVV10, has one of the molecule's own bonds open. It isn't taken as the bound molecule, as a reaction's path opens such a bond on its way. That can be easy, and a molecule that settles in that pose is held more firmly, and may face higher barriers, than is given. D3's coefficients for Ru switch near these structures, by a step of about 0.11 eV for each such atom, so HSE06-D3(BJ)'s values are less sure.", "r²SCAN+rVV10": -0.98, "rev-vdW-DF2": -0.79, "optB88-vdW": -1.17, "HSE06-D3(BJ)": -1.03}, {"member": "Ru(chd)(CO)₃ [tricarbonyl(1,3-cyclohexadiene)ruthenium]", "r²SCAN+rVV10": -0.69, "rev-vdW-DF2": -0.53, "optB88-vdW": -0.77, "HSE06-D3(BJ)": -0.68, "ωB97M-V": -0.71}, {"member": "Ru(cymene)(chd) [(1,3-cyclohexadiene)(p-cymene)ruthenium]", "note": "D3's coefficients for Ru switch near these structures, by a step of about 0.13 eV for each such atom, so HSE06-D3(BJ)'s values are less sure. ", "r²SCAN+rVV10": -0.99, "rev-vdW-DF2": -0.82, "optB88-vdW": -1.14, "HSE06-D3(BJ)": -1.03, "ωB97M-V": -1.12}, {"member": "Ru(dmbd)(CO)₃ [tricarbonyl(2,3-dimethylbutadiene)ruthenium]", "r²SCAN+rVV10": -0.69, "rev-vdW-DF2": -0.54, "optB88-vdW": -0.79, "HSE06-D3(BJ)": -0.68, "ωB97M-V": -0.71}, {"member": "Ru(dmpd)₂ [bis(2,4-dimethylpentadienyl)ruthenium]", "r²SCAN+rVV10": -0.9, "rev-vdW-DF2": -0.77, "optB88-vdW": -1.03, "HSE06-D3(BJ)": -0.95, "ωB97M-V": -1.0}, {"member": "Ru(tmm)(CO)₃ [tricarbonyl(trimethylenemethane)ruthenium]", "r²SCAN+rVV10": -0.66, "rev-vdW-DF2": -0.5, "optB88-vdW": -0.7, "HSE06-D3(BJ)": -0.64, "ωB97M-V": -0.71}, {"member": "RuCpEt(CO)₂ [dicarbonyl(cyclopentadienyl)(ethyl)ruthenium]", "note": "D3's coefficients for Ru switch near these structures, by a step of about 0.11 eV for each such atom, so HSE06-D3(BJ)'s values are less sure.", "r²SCAN+rVV10": -0.74, "rev-vdW-DF2": -0.57, "optB88-vdW": -0.82, "HSE06-D3(BJ)": -0.71, "ωB97M-V": -0.75}, {"member": "RuCp₂ [bis(cyclopentadienyl)ruthenium]", "r²SCAN+rVV10": -0.68, "rev-vdW-DF2": -0.55, "optB88-vdW": -0.76, "HSE06-D3(BJ)": -0.71, "ωB97M-V": -0.76}, {"member": "RuO₄ [ruthenium tetroxide]", "r²SCAN+rVV10": -0.49, "rev-vdW-DF2": -0.33, "optB88-vdW": -0.47, "HSE06-D3(BJ)": -0.5}]}, {"quantity": "the energy of the fastest reaction's top, from the reactants, in eV"}, {"quantity": "the fastest reaction's barrier from the bound molecule, in eV"}, {"quantity": "the fastest reaction's effective free-energy barrier G at 250 °C and 10 Pa, in eV, such that its rate for a site is (kT/h) exp(−G/kT)"}]}